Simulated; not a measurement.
{"formula": "Rb2CoSe2", "space_group": "Ibam", "property": "Bader charges", "method": {"name": "r²SCAN+rVV10, with Bader's analysis of the density", "program": "our DFT code", "known_error": "In our tests on over 100 crystals, our DFT code's and VASP's mean charges of an element differed by 0.01 e in the median, and by about 0.3 e at most, in perchlorates, where our DFT code's match a calculation with all the electrons."}, "notes": ["A Bader charge is not an oxidation state: in a salt it's usually smaller, and in an alloy it also counts how the atoms share the space.", "Our own script averages the atoms' charges, and gives any maximum of the density on a bond between two like atoms of a non-metal or metalloid to those atoms.", "The remaining notes are on the crystal's structure and ground state.", "Without a U, the gap in r²SCAN+rVV10 of a compound with moments on an open d shell can be several times too narrow.", "r²SCAN+rVV10 can choose the wrong magnetic order, or give one to a crystal that really has none."], "structure": {"cell": {"a": 7.102, "b": 13.575, "c": 6.419}, "sites": [["Rb", "8j", 0.166, 0.3538, 0], ["Co", "4a", 0, 0, 0.25], ["Se", "8j", 0.1782, 0.099, 0]], "relaxed_in": "r²SCAN+rVV10", "starting_structure": "a calculated one from the Materials Project"}, "values": {"mean_charges_e": {"Rb": 0.78, "Co": 0.73, "Se": -1.15}, "mean_basin_volumes_Å3": {"Rb": 29.7, "Co": 13.7, "Se": 40.8}}, "ground_state": {"method": "r²SCAN+rVV10", "program": "our DFT code", "energy_above_hull_meV_per_atom": 0, "magnetic_order": "antiferromagnetic"}, "run_times": {"this_property": ["Our DFT code, r²SCAN+rVV10 single point with Bader charges (10 atoms, 128 k-points, spin-polarised): 50 s on 16 vCPUs (AMD EPYC)."]}}